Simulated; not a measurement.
{"formula": "K3Al2H9", "space_group": "P6_3/mmc", "property": "orbital make-up of the electronic states", "method": {"name": "r²SCAN, with Löwdin's projections of the states", "program": "our DFT code", "known_error": "In our tests on 61 crystals, our DFT code and VASP agreed within 0.05 eV on a centre and 1 point on a share nine times in ten, but another choice of orbitals often changes a share by 10 to 60% of itself, and typically moves a centre by 0.1 eV, or by 0.3 for an early metal's d and 0.7 for a metal's p."}, "notes": ["Our DFT code projects the states on free atoms' orbitals, made orthogonal by Löwdin's method, and our own script averages over energy, so counts and shares are approximate.", "A shell's centre is the mean energy of the middle 80% of its filled states, over all its element's atoms, and its marks are the means around their 10% and 90% points. Its count includes its share of the bonds, so a formally empty shell has one too.", "Energies are from the valence-band top, and states are counted down to −12 eV, or −17 for K 3p and Al 3p. A shell may have gaps between its marks, so its centre is a mean and needn't be a level. Weight in a distant band can pull a mark far out, and the centre too.", "The shares of the highest filled and the lowest empty state are means over any states that are degenerate with them. Those within 0.3 eV can differ, since a flatter band nearby can outweigh that state.", "The remaining notes are on the crystal's structure and ground state.", "The gap in r²SCAN is typically 20 to 30% too narrow, by our tests."], "caution": "Some of these results are doubtful; see the notes after them.", "values": {"filled_shells": {"K 3p": {"electrons_per_atom": 6.0, "centre_eV": -13.05, "lower_mark_eV": -13.2, "upper_mark_eV": -12.8}, "Al 3p": {"electrons_per_atom": 2.1, "centre_eV": -2.84, "lower_mark_eV": -5.4, "upper_mark_eV": -1.5}, "H 1s": {"electrons_per_atom": 1.3, "centre_eV": -2.06, "lower_mark_eV": -5.5, "upper_mark_eV": -0.3}}, "shares_within_0.3_eV_of_the_valence_band_top_percent": {"H 1s": 96, "Al 3p": 1, "the rest": 3}, "shares_within_0.3_eV_of_the_conduction_band_bottom_percent": {"H 1s": 3, "Al 3p": 1, "the rest": 95}, "shares_of_the_highest_filled_state_percent": {"H 1s": 97, "Al 3p": 1, "the rest": 2}, "shares_of_the_lowest_empty_state_percent": {"H 1s": 2, "Al 3p": 1, "the rest": 97}}, "structure": {"cell": {"a": 5.676, "c": 14.085}, "sites": [["K", "2b", 0, 0, 0.25], ["K", "4f", "1/3", "2/3", 0.0782], ["Al", "4f", "1/3", "2/3", 0.6586], ["H", "6h", 0.5316, 0.0632, 0.25], ["H", "12k", 0.1844, 0.3688, 0.601]], "relaxed_in": "r²SCAN", "starting_structure": "a calculated one from the Alexandria database"}, "ground_state": {"method": "r²SCAN", "program": "our DFT code", "energy_above_hull_meV_per_atom": 0, "magnetic_order": "none"}, "notes_on_the_results": {"notes": ["The highest energy at which K 3p holds most of the states is −12.78 eV, and the next band begins 5.10 eV above that.", "The rest of the states lies in shells that aren't named, such as most elements' outer s, or in no orbital, as between the atoms. At the conduction-band bottom it is so large that the named shells are a poor description. Most metals' empty p shells aren't projected on, so their neighbours' counts and shares take in part of that weight."]}, "run_times": {"this_property": ["Our DFT code, r²SCAN single point with density of states (28 atoms, 75 k-points, 484-point k-mesh for the density of states): 11 s on 16 vCPUs (Intel Xeon)."]}}